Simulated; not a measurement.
{"material": "amorphous SiO₂/largely crystalline HfO₂ with an oxide layer of 50% Ta and 50% Y, at 3.6×10¹⁴ cations/cm²", "family": "thinner and thicker dipole layers between amorphous silica and largely crystalline hafnia", "design": {"dopant": "Y", "codopant": "Ta", "share": 50, "cations": 4}, "added_cations_1e14_per_cm2": {"Ta": 1.81, "Y": 1.81}, "method": "Learned potentials made this structure. NEP89 quenched the two films, and PET-MAD relaxed them, and then, with every mass set to 25 u, melted the middle of the stack at 5000 K, held it at 3200 K for 4.5 ps, cooled it to 1400 K in 9 ps and then to 100 K, and relaxed it. r²SCAN at 500 eV (PAW, Γ point, dipole correction) then relaxed it for up to 12 steps, towards 0.12 eV/Å. Atoms tagged 0 stayed where the potentials put them, and those tagged 2 moved as one body. The undoped stacks' and crystalline oxides' values were calculated beforehand in the DFT code, with the same PAW files. A threshold shift is the vacuum step of a blank, which is the same stack with a layer of HfO₂, less this stack's. The blank's layer has as many cations as this one. What HSE06 adds to the blank is taken from a blank with eight. No cell was tested for whether bonds still join the silica to the hafnia.", "check_against_measurements": "At this dose the method failed its check. With La, Al and Y, mean shifts from the blank were 0.165 V off, where predicting no shift gives 0.166, though the three came out in the measured order. From the stack with no layer, which wasn't the check's zero, they were 0.05 V off. The measured values were interpolated or scaled from other doses, and the other elements and quantities are unchecked at this one. Measured with Ta alone, in other stacks: about +0.1 V from a cap of unknown dose (Sato et al., VLSI Symposium 2008). Measured with Y alone, in other stacks: −0.14 V for 0.1 nm of its oxide, and −0.22 V for 0.7 nm (Zheng et al., IEEE Transactions on Electron Devices, 2022).", "limits": "There is no silicon channel, gate metal or fixed charge, and the layer was put at the interface by hand. The potentials have no explicit long-range electrostatics. PET-MAD's energies favour large dipoles more than r²SCAN's do, so it probably exaggerates differences between layers. The slab's free faces can set its gap. The melt's height is fixed by an assumed volume for each oxide, which the added thickness mostly repeats.", "note": "This is one small glass. Its step scatters from glass to glass by 0.6 to 1.2 V, depending on the layer, so only the mean of many is a prediction. A state's shares are as the DFT code divides it among the atoms, and another division would give other shares.", "zero_of_the_shifts": "The blank only adds HfO₂ to HfO₂, which should shift nothing, yet its vacuum step lies 0.21 ± 0.05 V from that of the stack with no layer, for an unknown cause. So the zero of these shifts is unsure by about that much, and those from the blank were mostly more negative than the measured ones. This layer's mean shift is negative from the blank and positive from the stack with no layer, so the calculation doesn't show which way it moves a threshold.", "threshold_shift_of_all_cells_V": {"mean": -0.13, "standard_error": 0.082, "cells": 127, "mean_from_the_stack_with_no_layer": 0.084}, "r2SCAN": {"vacuum_step_hafnia_less_silica_eV": 0.126, "slab_gap_eV": 2.922, "highest_filled_state_shares": {"O": 0.96, "Si": 0.0, "Hf": 0.04, "Ta": 0.0, "Y": 0.0}, "lowest_empty_state_shares": {"O": 0.35, "Si": 0.02, "Hf": 0.02, "Ta": 0.61, "Y": 0.0}, "threshold_shift_V": -1.978, "largest_force_left_eV_per_angstrom": 0.111, "dopants": {"Ta": {"effective_coordination_number": 4.09, "oxygen_bond_angstrom": 1.882, "share_of_its_oxygens_on_Si": 0.38, "share_of_its_oxygens_on_Hf": 0.5}, "Y": {"effective_coordination_number": 5.08, "oxygen_bond_angstrom": 2.268, "share_of_its_oxygens_on_Si": 0.67, "share_of_its_oxygens_on_Hf": 0.33}}, "Si_O_Si_bridges": 42, "oxygens_on_one_Si": 12, "O_O_bonds": 0}, "structure_from_the_learned_potentials": {"cell_angstrom": [10.5, 10.5, 28.0], "elements": "O O O O Si O Si O O O O O Si O O Si Si Si O Si Si O O O Si O Si O O Si O O O Si O O O O O Si Si O O Si O O O O O Si Si O O O O O O Si Si O Si O O O Si Si O O Si O O Si O O Hf Hf O O O O O O O O O Hf Hf O Hf O Hf Hf Hf Hf O O Hf O Hf O O O O O O O O Hf Hf O Hf Hf Hf O O O Hf O O O O O O Hf O Hf O O O O O O Hf Hf O O O Hf O O O O Hf Hf O Ta O O O Ta O O Y Y O O", "tags": "101100001101111010111001000011101101111100010001011101000000111001010010112112121122211212111222212212111212222211222221211211111212212111122212111111111111", "positions_angstrom": [[3.414, 8.184, 10.057], [8.443, 6.073, 7.788], [6.882, 6.372, 12.059], [3.756, 1.786, 12.786], [9.724, 2.888, 8.269], [2.887, 0.908, 7.973], [4.263, 3.494, 6.941], [10.034, 6.24, 5.778], [0.794, 8.945, 10.163], [5.427, 5.21, 14.291], [4.219, 4.968, 6.274], [9.419, 6.59, 10.285], [3.562, 1.806, 9.182], [5.116, 6.069, 10.208], [0.789, 4.029, 11.57], [7.697, 0.242, 5.799], [2.54, 1.444, 11.763], [8.454, 5.959, 6.154], [7.081, 1.569, 10.852], [0.133, 2.927, 12.541], [0.368, 2.614, 15.471], [3.634, 6.554, 8.136], [2.22, 6.694, 5.972], [9.1, 0.028, 11.588], [1.938, 1.7, 6.887], [7.77, 4.581, 5.564], [6.352, 8.117, 6.058], [4.83, 7.526, 5.914], [7.505, 4.852, 9.931], [5.988, 0.396, 10.657], [3.499, 10.096, 15.232], [3.028, 2.708, 6.185], [8.931, 8.904, 9.075], [8.888, 5.505, 9.257], [8.655, 2.882, 7.081], [9.311, 1.84, 9.473], [2.102, 7.44, 14.794], [3.04, 4.546, 12.841], [2.709, 10.483, 11.115], [8.697, 1.457, 10.942], [7.491, 9.409, 8.442], [9.236, 10.458, 5.355], [0.541, 7.594, 7.872], [1.273, 7.682, 13.449], [6.641, 9.567, 5.326], [3.904, 3.24, 8.533], [10.012, 4.357, 8.904], [6.706, 9.683, 9.826], [6.643, 8.289, 7.641], [3.672, 6.606, 9.73], [6.338, 5.31, 10.94], [2.289, 8.386, 12.391], [7.672, 0.173, 7.433], [0.982, 6.256, 12.719], [0.144, 10.117, 7.64], [0.609, 8.67, 5.471], [5.844, 3.1, 6.77], [0.024, 8.908, 8.72], [0.727, 7.261, 6.272], [7.322, 1.73, 5.246], [1.853, 5.184, 11.884], [1.084, 1.593, 12.449], [2.522, 5.775, 10.532], [1.306, 0.767, 5.715], [0.179, 10.134, 6.01], [2.306, 8.97, 10.91], [0.671, 2.4, 7.688], [7.727, 8.631, 13.202], [3.73, 6.478, 6.538], [7.495, 7.1, 5.512], [4.84, 0.992, 9.704], [7.357, 3.101, 6.153], [0.182, 3.621, 16.691], [5.007, 0.773, 16.943], [7.43, 7.191, 22.326], [0.746, 3.664, 18.573], [7.615, 3.673, 15.793], [8.577, 1.942, 22.753], [1.27, 0.076, 17.341], [8.904, 3.693, 20.94], [7.116, 8.851, 18.24], [0.099, 6.996, 17.191], [3.327, 5.438, 22.751], [0.93, 3.689, 20.748], [0.891, 8.941, 22.706], [9.862, 0.329, 17.779], [5.036, 0.255, 13.955], [8.579, 8.94, 22.754], [4.139, 3.707, 18.59], [6.178, 3.694, 20.741], [3.57, 8.116, 15.884], [2.82, 1.017, 16.721], [1.399, 6.798, 18.606], [7.43, 3.692, 22.327], [3.333, 8.945, 22.75], [6.137, 8.943, 22.695], [4.769, 8.944, 21.22], [2.369, 5.038, 18.469], [10.021, 8.942, 21.231], [3.332, 1.942, 22.749], [9.089, 9.351, 16.317], [3.649, 3.692, 20.933], [9.821, 9.065, 18.907], [10.4, 8.537, 13.42], [7.558, 6.691, 15.14], [3.653, 7.192, 20.94], [2.551, 2.534, 18.072], [4.769, 1.944, 21.22], [7.433, 0.19, 22.327], [0.888, 1.943, 22.708], [10.02, 1.943, 21.232], [2.182, 3.69, 22.33], [6.038, 0.137, 18.629], [9.868, 1.313, 15.679], [8.902, 7.195, 20.935], [6.132, 5.442, 22.698], [2.182, 7.192, 22.331], [6.179, 7.19, 20.739], [0.932, 7.194, 20.747], [4.902, 5.519, 19.129], [3.652, 0.194, 20.933], [2.728, 7.939, 17.615], [5.226, 2.372, 14.548], [2.187, 0.191, 22.332], [5.49, 10.324, 12.077], [5.762, 7.307, 18.576], [9.153, 2.585, 12.024], [10.165, 1.939, 18.996], [4.985, 1.945, 19.178], [0.885, 5.446, 22.699], [5.163, 8.442, 14.241], [8.575, 5.444, 22.75], [4.766, 5.441, 21.222], [6.622, 2.026, 16.192], [6.136, 1.944, 22.694], [4.798, 9.031, 19.095], [10.343, 5.372, 19.158], [6.549, 5.245, 16.275], [5.326, 3.69, 16.982], [8.905, 0.192, 20.941], [0.931, 0.191, 20.751], [6.18, 0.191, 20.741], [8.876, 7.836, 17.573], [10.016, 5.445, 21.226], [0.033, 3.378, 14.072], [6.576, 7.304, 13.73], [2.643, 2.331, 10.417], [5.726, 4.027, 11.795], [1.92, 2.095, 15.362], [4.69, 3.762, 13.332], [5.092, 6.916, 16.635], [6.892, 0.5, 14.735], [9.143, 8.331, 11.495], [9.01, 10.191, 14.365], [7.434, 6.261, 17.802], [7.64, 1.052, 17.672]]}, "structure_after_r2SCAN": {"cell_angstrom": [10.5, 10.5, 28.0], "elements": "O O O O Si O Si O O O O O Si O O Si Si Si O Si Si O O O Si O Si O O Si O O O Si O O O O O Si Si O O Si O O O O O Si Si O O O O O O Si Si O Si O O O Si Si O O Si O O Si O O Hf Hf O O O O O O O O O Hf Hf O Hf O Hf Hf Hf Hf O O Hf O Hf O O O O O O O O Hf Hf O Hf Hf Hf O O O Hf O O O O O O Hf O Hf O O O O O O Hf Hf O O O Hf O O O O Hf Hf O Ta O O O Ta O O Y Y O O", "tags": "101100001101111010111001000011101101111100010001011101000000111001010010112112121122211212111222212212111212222211222221211211111212212111122212111111111111", "positions_angstrom": [[3.422, 8.302, 9.978], [8.443, 6.073, 7.788], [6.916, 6.544, 11.986], [3.72, 1.909, 12.743], [9.724, 2.888, 8.269], [2.887, 0.908, 7.973], [4.263, 3.494, 6.941], [10.034, 6.24, 5.778], [0.801, 8.979, 10.148], [5.396, 5.469, 14.157], [4.219, 4.968, 6.274], [9.472, 6.623, 10.254], [3.54, 1.813, 9.179], [5.098, 6.173, 10.212], [0.764, 4.12, 11.451], [7.697, 0.242, 5.799], [2.49, 1.518, 11.768], [8.454, 5.959, 6.154], [7.072, 1.609, 10.764], [0.085, 3.055, 12.446], [0.32, 2.861, 15.356], [3.634, 6.554, 8.136], [2.22, 6.694, 5.972], [9.09, 0.079, 11.563], [1.938, 1.7, 6.887], [7.77, 4.581, 5.564], [6.352, 8.117, 6.058], [4.83, 7.526, 5.914], [7.497, 4.931, 9.919], [5.98, 0.43, 10.634], [3.429, 10.3, 15.131], [3.028, 2.708, 6.185], [8.928, 8.907, 9.064], [8.908, 5.528, 9.26], [8.655, 2.882, 7.081], [9.32, 1.823, 9.437], [2.1, 7.516, 14.742], [2.984, 4.69, 12.776], [2.648, 10.515, 11.222], [8.681, 1.49, 10.9], [7.491, 9.409, 8.442], [9.236, 10.458, 5.355], [0.541, 7.594, 7.872], [1.253, 7.734, 13.41], [6.641, 9.567, 5.326], [3.904, 3.24, 8.533], [10.012, 4.357, 8.904], [6.691, 9.699, 9.813], [6.643, 8.289, 7.641], [3.659, 6.705, 9.72], [6.348, 5.437, 10.926], [2.329, 8.293, 12.316], [7.672, 0.173, 7.433], [0.863, 6.316, 12.698], [0.144, 10.117, 7.64], [0.609, 8.67, 5.471], [5.844, 3.1, 6.77], [0.024, 8.908, 8.72], [0.727, 7.261, 6.272], [7.322, 1.73, 5.246], [1.781, 5.299, 11.834], [1.025, 1.712, 12.422], [2.466, 5.926, 10.502], [1.306, 0.767, 5.715], [0.179, 10.134, 6.01], [2.307, 9.01, 10.898], [0.671, 2.4, 7.688], [7.721, 8.785, 13.145], [3.73, 6.478, 6.538], [7.495, 7.1, 5.512], [4.807, 0.994, 9.693], [7.357, 3.101, 6.153], [0.158, 3.917, 16.532], [5.002, 1.009, 16.755], [7.396, 7.477, 22.159], [0.71, 3.949, 18.417], [7.608, 3.937, 15.675], [8.544, 2.227, 22.586], [1.232, 0.336, 17.222], [8.87, 3.979, 20.774], [7.082, 9.118, 18.074], [0.085, 7.3, 17.022], [3.294, 5.724, 22.584], [0.896, 3.974, 20.581], [0.857, 9.227, 22.539], [9.821, 0.599, 17.655], [5.008, 0.45, 13.922], [8.545, 9.225, 22.587], [4.093, 3.988, 18.446], [6.145, 3.979, 20.574], [3.54, 8.327, 15.779], [2.778, 1.267, 16.616], [1.353, 7.081, 18.464], [7.396, 3.977, 22.16], [3.3, 9.231, 22.583], [6.104, 9.229, 22.528], [4.736, 9.229, 21.053], [2.332, 5.33, 18.307], [9.988, 9.228, 21.064], [3.299, 2.228, 22.583], [9.052, 9.604, 16.182], [3.616, 3.977, 20.766], [9.777, 9.327, 18.766], [10.437, 8.673, 13.353], [7.538, 6.92, 15.06], [3.62, 7.478, 20.774], [2.503, 2.819, 17.913], [4.735, 2.229, 21.053], [7.399, 0.476, 22.16], [0.855, 2.229, 22.541], [9.987, 2.228, 21.066], [2.149, 3.976, 22.164], [5.998, 0.402, 18.475], [9.816, 1.568, 15.579], [8.868, 7.48, 20.768], [6.099, 5.728, 22.531], [2.149, 7.477, 22.164], [6.146, 7.476, 20.572], [0.898, 7.48, 20.58], [4.872, 5.792, 18.957], [3.619, 0.48, 20.767], [2.722, 8.208, 17.506], [5.199, 2.597, 14.462], [2.154, 0.477, 22.165], [5.482, 10.42, 12.064], [5.739, 7.588, 18.446], [9.111, 2.668, 11.936], [10.132, 2.224, 18.83], [4.924, 2.207, 18.995], [0.852, 5.732, 22.532], [5.158, 8.682, 14.181], [8.542, 5.73, 22.583], [4.733, 5.727, 21.055], [6.634, 2.281, 16.065], [6.103, 2.23, 22.527], [4.762, 9.312, 18.925], [10.302, 5.664, 18.982], [6.534, 5.483, 16.212], [5.298, 3.94, 16.84], [8.872, 0.477, 20.774], [0.898, 0.476, 20.584], [6.147, 0.477, 20.574], [8.849, 8.092, 17.438], [9.983, 5.731, 21.059], [-0.031, 3.587, 13.941], [6.526, 7.491, 13.666], [2.578, 2.325, 10.37], [5.731, 4.153, 11.764], [1.868, 2.321, 15.246], [4.659, 3.97, 13.285], [5.077, 7.15, 16.499], [6.908, 0.762, 14.604], [9.141, 8.349, 11.506], [8.994, 10.416, 14.238], [7.413, 6.51, 17.708], [7.617, 1.32, 17.557]]}, "run_times": ["melt and quench of 2 cells with the learned potential PET-MAD, 64 runs (156 atoms): 2,221 to 5,518 s each on 4 vCPUs (AMD EPYC, Intel Xeon).", "r²SCAN relaxation, 127 runs (156 atoms): 96 to 543 s each on 16 vCPUs (AMD EPYC, Intel Xeon).", "HSE06 single point, 4 runs (156 atoms): 345 to 803 s each on 16 vCPUs (AMD EPYC, Intel Xeon)."]}